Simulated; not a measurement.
{"formula": "Ba3Au4Bi4", "space_group": "Immm", "property": "Bader charges", "method": {"name": "r²SCAN+rVV10, with Bader's analysis of the density", "program": "our DFT code", "known_error": "In our tests on over 100 crystals, our DFT code's and VASP's mean charges of an element differed by 0.01 e in the median, and by about 0.3 e at most, in perchlorates, where our DFT code's match a calculation with all the electrons."}, "notes": ["Sites are numbered by element in the order of the structure's list, and are given only where an element's atoms differ by 0.05 e or more.", "A Bader charge is not an oxidation state: in a salt it's usually smaller, and in an alloy it also counts how the atoms share the space.", "Our own script averages the atoms' charges, and gives any maximum of the density on a bond between two like atoms of a non-metal or metalloid to those atoms.", "Electrons between the atoms, as in an electride, count as an atom's unless the density has a maximum there.", "The values leave out spin–orbit coupling."], "values": {"mean_charges_e": {"Ba": 1.33, "Au": -0.77, "Bi": -0.23}, "charges_of_unlike_sites_e": {"Au1": -0.67, "Au2": -0.87, "Bi1": -0.49, "Bi2": 0.03}, "mean_basin_volumes_Å3": {"Ba": 29.1, "Au": 30.2, "Bi": 33.7}}, "structure": {"cell": {"a": 4.879, "b": 4.978, "c": 28.219}, "sites": [["Ba", "2a", 0, 0, 0], ["Ba", "4j", 0.5, 0, 0.345], ["Au", "4i", 0, 0, 0.2527], ["Au", "4j", 0.5, 0, 0.0982], ["Bi", "4i", 0, 0, 0.4456], ["Bi", "4j", 0.5, 0, 0.1966]], "relaxed_in": "r²SCAN+rVV10", "starting_structure": "a calculated one from the Alexandria database"}, "ground_state": {"method": "r²SCAN+rVV10", "program": "our DFT code", "energy_above_hull_meV_per_atom": 73, "magnetic_order": "none"}, "notes_on_the_results": {"notes": ["The remaining notes are on the crystal's structure and ground state.", "Spin–orbit coupling takes the ground state's density of states at the Fermi level from 0.22 to 0.28 per eV per atom."]}, "run_times": {"this_property": ["Our DFT code, r²SCAN+rVV10 single point with Bader charges (11 atoms, 256 k-points): 23 s on 16 vCPUs (AMD EPYC)."]}}